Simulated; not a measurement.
{"formula": "Tl2MoF5", "space_group": "C2/c", "property": "altermagnetism and spin splitting", "method": {"name": "r²SCAN+U (U = 2.7 eV on Mo)", "program": "dft", "known_error": "Its classing of a given order agreed with a second analysis for all 137 antiferromagnets in our tests, and r²SCAN overstated the largest splitting by 40% in the one metal that we set against photoemission (Yang et al., arXiv:2405.12575)."}, "notes": ["These values belong to the calculated collinear order, which may well not be the real one, and another order would have others.", "The remaining notes are on the crystal's structure and ground state.", "The gap in r²SCAN+U may be too narrow, but a U on Mo or W can also open a gap in a crystal that is really a metal.", "r²SCAN+U can choose the wrong magnetic order, or give one to a crystal that really has none."], "caution": "Some of these results are doubtful; see the notes after them.", "values": {"is_altermagnet": true, "largest_spin_moment_within_a_sphere_μB": 1.73, "wave_type": "d", "mean_splitting_in_the_top_1_eV_of_filled_states_eV": 0.034, "mean_splitting_in_the_bottom_1_eV_of_empty_states_eV": 0.021, "largest_splitting_in_those_filled_states_eV": 0.133, "is_clearly_below_other_sorts_of_order": false, "best_other_order_less_best_altermagnet_meV_per_magnetic_atom": 0.0}, "structure": {"cell": {"a": 13.718, "b": 6.292, "c": 7.952, "beta": 122.54}, "sites": [["Tl", "8f", 0.1633, 0.4958, 0.4853], ["Mo", "4a", 0, 0, 0], ["F", "4e", 0, 0.8892, 0.25], ["F", "8f", 0.0501, 0.2975, 0.1229], ["F", "8f", 0.1669, 0.1078, 0.6249]], "relaxed_in": "r²SCAN+U (U = 2.7 eV on Mo)", "starting_structure": "a calculated one from the Alexandria database"}, "ground_state": {"method": "r²SCAN+U", "program": "dft", "energy_above_hull_meV_per_atom": 0, "magnetic_order": "antiferromagnetic"}, "notes_on_the_results": {"notes": ["In the calculated order, spins are opposed in all of the Mo–Mo pairs at 3.98 Å. The real crystal's pattern can be another.", "It is an altermagnet, of d-wave type. No translation or inversion takes one spin's atoms to the other's, but a twofold rotation does. So the two spins' bands are split, with a sign that changes across two surfaces through Γ. Of the orders that were searched, the best that isn't an altermagnet lies within 0.5 meV per Mo of it, which is too close to rank. That compares the best order of each sort on the structure and k-points of the search's rougher runs, and so leaves out what each gains by relaxing. An order that alternates from cell to cell is no altermagnet. For each of the 5 distinct ways to double the cell, the one that is most like this order was also run, with no atom moved from this order's own relaxed structure. The lowest of those, which alternates across the (110) planes, lies within 0.5 meV per Mo of it, which is too close to rank. The energy that is given for the best other order counts the lowest of the doubled cells too.", "The splittings leave out spin–orbit coupling, and are between each band and the same band of the other spin at its k-point. A mean splitting is over a mesh of 251 k-points that is skewed to keep off the planes where symmetry allows no splitting. The largest splitting found in the top 1 eV of the filled states is 0.13 eV, between −0.38 and −0.25 eV from the valence top, at a point near k = (0.73, 0.36, −0.1). Bands are paired in order of energy, which understates a splitting where they cross. Here k is in the reciprocal axes of the conventional cell."]}, "run_times": {"this_property": ["r²SCAN+U single point with band energies (16 atoms, 144 k-points, bands at 125 k-points, spin-polarised): 40 s on 16 vCPUs (Intel Xeon).", "r²SCAN+U single point, 6 runs (spin-polarised): from 11 s to 49 s (both of those: 32 atoms, 48 k-points) on 16 vCPUs, summing to 2.9 min.", "Together these used 57 vCPU-minutes."]}}